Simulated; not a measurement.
{"formula": "LiAgMn2Cl6", "space_group": "R3", "property": "band gap", "method": {"name": "HSE06, without phonons or spin–orbit coupling", "program": "dft"}, "notes": ["The least direct gap is taken within one spin.", "HSE06's band edges were sought on its k-mesh, at points where the ground state's bands lie at or near their edges, and where its own levels pointed to a narrower gap. So a place that symmetry doesn't fix is usually taken from those bands, and is only rough.", "Excitations within a partly filled d shell can absorb light far below this gap.", "Coordinates of k are in the reciprocal axes of the conventional cell.", "The remaining notes are on the crystal's structure and ground state.", "r²SCAN+U can choose the wrong magnetic order, or give one to a crystal that really has none."], "structure": {"cell": {"a": 6.528, "c": 17.573}, "sites": [["Li", "3a", 0, 0, 0], ["Ag", "3a", 0, 0, 0.4829], ["Mn", "3a", 0, 0, 0.1967], ["Mn", "3a", 0, 0, 0.6882], ["Cl", "9b", 0.0188, 0.6774, 0.2692], ["Cl", "9b", 0.0494, 0.3479, 0.7662]], "relaxed_in": "r²SCAN+U (U = 1.7 eV on Mn)", "starting_structure": "a calculated one from the Alexandria database"}, "values": {"band_gap_eV": 4.86, "gap_type": "indirect", "valence_top_at": "near k = (0, 0, 0.66)", "conduction_bottom_at": "Γ", "least_direct_gap_eV": 4.94, "least_direct_gap_at": "Γ", "sizes_of_the_largest_moments_within_atomic_spheres_μB": {"Mn": 4.49}}, "ground_state": {"method": "r²SCAN+U", "program": "dft", "energy_above_hull_meV_per_atom": 21, "band_gap_eV": 3.96, "magnetic_order": "ferrimagnetic"}, "notes_on_the_results": {"notes": ["At their nearest, the two edges' k-points lie 0.24 Å⁻¹ apart.", "Both edges belong to the spin of the negative moments.", "The remaining notes are on the crystal's structure and ground state.", "Its opposed Mn moments are equal, as in an antiferromagnet, and it counts as ferrimagnetic only because no symmetry relates their sites."], "on_the_method": {"known_error": "We have no test on such salts of divalent manganese, and in our tests on ten ionic halides without moments, to which it gave 4 to 6 eV, HSE06 was 1.1 to 2.6 eV narrower than the measured band gap."}}, "run_times": {"this_property": ["HSE06 single point with band energies (10 atoms, 3×3×3 k-mesh, bands at 5 k-points, spin-polarised): 58 s on 16 vCPUs (Intel Xeon)."]}}